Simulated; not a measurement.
{"formula": "AgBiMo4O14", "space_group": "I4", "property": "refractive index and optical absorption", "method": {"name": "r²SCAN by independent particles, moved to HSE06's gap, without excitons, local fields, phonons or spin–orbit coupling", "program": "dft", "known_error": "In our tests on 54 crystals with direct gaps over 1.2 eV, it missed the refractive index measured below the gap by 3% on average, while Abbe numbers were about a quarter too high, and absorption near the edge was often only half the measured."}, "notes": ["If p, d or f levels of Bi form a band edge, spin–orbit coupling mixes them, which can brighten a weak or forbidden transition, though not one that parity forbids.", "The onsets share the error of HSE06's gap. In our tests on 35 oxides of early transition metals to which it gave over 4 eV, HSE06's gap was always wider than the measured one, mostly an edge of absorption, by 1.0 eV on average.", "Coordinates of k are in the reciprocal axes of the conventional cell.", "The remaining notes are on the crystal's structure and ground state.", "r²SCAN puts Cu's and Ag's filled d levels too high, so such a compound's gap is typically 0.8 to 1.5 eV too narrow, and can close.", "With spin–orbit coupling a gap in r²SCAN is usually too narrow, so it needn't be nearer the real one than the gap without."], "caution": "Some of these results are doubtful; see the notes after them.", "structure": {"cell": {"a": 8.939, "c": 8.26}, "sites": [["Ag", "2a", 0, 0, 0.0025], ["Bi", "2a", 0, 0, 0.4089], ["Mo", "8c", 0.1226, 0.3333, 0.7178], ["O", "4b", 0, 0.5, 0.1828], ["O", "8c", 0.0656, 0.2449, 0.8917], ["O", "8c", 0.1039, 0.2095, 0.5556], ["O", "8c", 0.1097, 0.8091, 0.2365]], "relaxed_in": "r²SCAN", "starting_structure": "a calculated one from the Open Quantum Materials Database"}, "values": {"refractive_index_at_long_wavelengths": 2.04, "electronic_permittivity": 4.17, "refractive_index_at_589_nm": 2.1, "refractive_index_at_589_nm_by_polarisation": {"across c": 2.09, "along c": 2.12}, "birefringence_at_long_wavelengths": 0.028, "birefringence_at_589_nm": 0.029, "abbe_number": 24, "onset_of_direct_absorption_at_1_per_μm_eV": 4.27, "onset_above_band_gap_eV": 0.27, "onset_of_direct_absorption_at_10_per_μm_eV": 4.63, "direct_absorption_at_589_nm_per_μm": 0, "efficiency_of_an_ideal_solar_cell_0.5_μm_thick_by_direct_absorption_percent": 0.0}, "ground_state": {"method": "r²SCAN", "program": "dft", "energy_above_hull_meV_per_atom": 45, "magnetic_order": "none"}, "notes_on_the_results": {"notes": ["Every transition is moved up by 1.20 eV, which makes the least direct gap 4.03 eV, as in HSE06. The band gap in HSE06 is 4.01 eV, and without phonons nothing is absorbed between the two.", "The transition across r²SCAN's least direct gap, at a point near k = (0, 0, 0.63), is forbidden or nearly so: its Kane energy 2|p|²/m is under 0.01 eV. The first transition at that point whose mean Kane energy is 1 eV or more lies 1.92 eV higher.", "The polarisations' onsets lie close together: their spread, from where one reaches 1 per μm to where all do, is 0.03 eV.", "Up to 11 eV, the mean ε₂, smoothed, has peaks of 6.1 at 5.9 eV, 6.8 at 6.8 eV and 5.0 at 9.1 eV.", "Spin–orbit coupling, which is left out, narrows the least direct gap by 0.39 eV, and may move the onsets by as much."]}, "run_times": {"this_property": ["HSE06 single point with band energies (20 atoms, 3×3×3 k-mesh, bands at 5 k-points): 54 s on 16 vCPUs (AMD EPYC).", "r²SCAN single point with independent-particle optics, 2 runs (20 atoms, 4×4×4 k-mesh): 30 s (1 k-point for the optics, 54 empty bands) and 5.8 min (88 empty bands) on 4 vCPUs (AMD EPYC).", "Together these used 40 vCPU-minutes."]}}